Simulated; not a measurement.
{"formula": "Ba2InSn", "space_group": "P2_1/m", "property": "relaxed structure and formation energy", "method": {"name": "r²SCAN", "program": "dft", "known_error": "On alloys and other crystals with few anions or none in our tests, it missed measured formation enthalpies by 0.05 eV per atom and volumes by 1.5% on average. Its competing phases and elements may have used any of our builds. Put on one zero, their energies agreed within 0.13 meV per atom in nine of ten, but about one magnetic run in fifty ended in another state."}, "notes": ["A learned potential took the relaxation's first steps, and DFT finished it. No distortion of lower symmetry was looked for, except any that an order of spins or orbitals brings, so the crystal may be unstable against one.", "The values with spin–orbit coupling rest on a further run, with no atom moved and the spins started along c. All the others leave it out.", "The hull is built from a list of measured and predicted phases of these elements, in the same method. Most of those were relaxed by a learned potential and then loosely by DFT, which in a few left the potential's cell as it was.", "A label such as Ba1 counts that element's sites, in the structure's order.", "The formation energy is relative to bcc Ba, tetragonal In and grey Sn.", "Our list of phases has no other structure of this formula, so none was compared.", "r²SCAN can choose the wrong magnetic order, or give one to a crystal that really has none."], "caution": "Some of these results are doubtful; see the notes after them.", "values": {"formation_energy_eV_per_atom": -0.731, "energy_above_hull_meV_per_atom": 17, "cohesive_energy_eV_per_atom": 3.16, "band_gap_eV": 0.21, "gap_is_direct": false, "least_direct_gap_eV": 0.33, "density_g_per_cm3": 5.15, "volume_Å3_per_atom": 40.94, "magnetic_order": "antiferromagnetic", "kind_of_order_is_decided_in_this_method": true, "net_moment_μB_per_formula_unit": 0.0, "formation_energy_with_spin_orbit_eV_per_atom": -0.735, "band_gap_with_spin_orbit_eV": 0.19, "dimensions_of_bonding": 3, "is_polar": false, "nearest_neighbours_Å": {"In–Sn": 3.02, "Ba–Sn": 3.65}, "neighbours": {"Ba1": "3 Sn (2 at 3.65 and 1 at 3.76 Å), 4 In (2 at 3.67, 1 at 3.75 and 1 at 3.82 Å) and 6 Ba (2 at 4.29, 2 at 4.59 and 2 at 4.65 Å)", "Ba2": "4 Sn (2 at 3.65 and 2 at 3.79 Å), 3 In (2 at 3.67 and 1 at 3.77 Å) and 6 Ba (2 at 4.35, 2 at 4.56 and 2 at 4.59 Å)", "In": "2 Sn at 3.02 Å (105° apart) and 7 Ba at 3.67 to 3.82 Å", "Sn": "2 In at 3.02 Å (105° apart) and 7 Ba (4 at 3.65, 1 at 3.76 and 2 at 3.79 Å)"}, "lowest_mixture_of_other_formulas": [{"formula": "Ba3Sn2", "space_group": "P4_32_12", "share_of_atoms": 0.625, "formation_energy_eV_per_atom": -0.802, "structure_is_from": "the Materials Project"}, {"formula": "BaIn2", "space_group": "Imma", "share_of_atoms": 0.375, "formation_energy_eV_per_atom": -0.655, "structure_is_from": "the Materials Project"}], "energy_above_that_mixture_meV_per_atom": 17}, "structure": {"cell": {"a": 7.024, "b": 4.8, "c": 10.197, "beta": 107.7}, "sites": [["Ba", "2e", 0.2026, 0.25, 0.43], ["Ba", "2e", 0.7104, 0.25, 0.9314], ["In", "2e", 0.6434, 0.25, 0.2849], ["Sn", "2e", 0.1462, 0.25, 0.7853]], "relaxed_in": "r²SCAN", "before_relaxation": {"source": "a calculated one from the Alexandria database", "space_group": "P2_1/m", "cell": {"a": 7.054, "b": 4.833, "c": 10.216, "beta": 108.16}, "sites": [["Ba", "2e", 0.2055, 0.25, 0.4299], ["Ba", "2e", 0.7118, 0.25, 0.9317], ["In", "2e", 0.6434, 0.25, 0.2843], ["Sn", "2e", 0.1456, 0.25, 0.7846]]}}, "notes_on_the_results": {"notes": ["The relaxed crystal is itself among the listed phases, one from Alexandria.", "The band gap is indirect, from the zone-boundary point k = (0.5, 0, 0) to the zone-boundary point k = (0, 0.5, 0). The least direct gap lies at a point near k = (0.07, 0, −0.52). Here k is in the reciprocal axes of the conventional cell.", "Spin–orbit coupling changes the gap by at most a third, and on average narrows the direct gaps by under a third of the least one, so the bands are taken not to be inverted by it.", "In r²SCAN, a gap as narrow as this crystal's is often half the real one, or less."]}, "run_times": {"relaxation_and_ground_state": ["The learned potential PET-MAD, first guess at the structure, which DFT may not use (8 atoms): 15 s on 4 vCPUs (AMD EPYC).", "r²SCAN single point, 7 runs (8 atoms): from 11 s to 26 s (both of those: 96 k-points, spin-polarised, light settings) on 4 vCPUs (AMD EPYC), summing to 1.8 min.", "r²SCAN single point, 4 runs (16 atoms, spin-polarised, light settings): from 10 s to 16 s (both of those: 48 k-points) on 16 vCPUs (AMD EPYC), summing to 51 s.", "r²SCAN relaxation, 5 runs (8 atoms): from 17 s (120 k-points, 6 steps) to 46 s (280 k-points, spin-polarised, 5 steps) on 16 vCPUs (AMD EPYC), summing to 2.4 min.", "r²SCAN single point with band energies, 3 runs (8 atoms, 120 k-points, spin-polarised): from 19 s (bands at 20 k-points) to 32 s (bands at 129 k-points) on 16 vCPUs (AMD EPYC), summing to 78 s.", "r²SCAN single point with band energies (8 atoms, 36 k-points, bands at 13 k-points, spin-polarised): 34 s on 4 vCPUs (AMD EPYC).", "r²SCAN+SOC single point with band energies, 2 runs (8 atoms, 36 k-points): 24 s (bands at 13 k-points) and 25 s (with a search for the band edges over many further k-points) on 16 vCPUs (AMD EPYC).", "Together these used 97 vCPU-minutes."]}}